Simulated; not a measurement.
{"material": "amorphous SiO₂/largely crystalline HfO₂ with an oxide layer of 75% Ag and 25% Mg", "family": "dipole layers between amorphous silica and largely crystalline hafnia", "design": {"dopant": "Mg", "codopant": "Ag", "share": 75}, "added_cations_1e14_per_cm2": {"Ag": 5.44, "Mg": 1.81}, "method": "Learned potentials made this structure. NEP89 quenched the two films, and PET-MAD relaxed them, and then, with every mass set to 25 u, melted the middle of the stack at 5000 K, held it at 3200 K for 4.5 ps, cooled it to 1400 K in 9 ps and then to 100 K, and relaxed it. r²SCAN at 500 eV (PAW, Γ point, dipole correction) then relaxed it for up to 12 steps, towards 0.12 eV/Å. Atoms tagged 0 stayed where the potentials put them, and those tagged 2 moved as one body. The undoped stacks' and crystalline oxides' values were calculated beforehand in the DFT code, with the same PAW files. A threshold shift is the vacuum step of a blank, which is the same stack with a layer of HfO₂, less this stack's.", "check_against_measurements": "This method missed its check: for six elements, differences between mean shifts were 0.32 V off, where 0.25 was allowed and predicting no change gives 0.44. That supports a large change's direction, and not its size. The other quantities are unchecked. No measured shift was compared for Ag.", "limits": "There is no silicon channel, gate metal or fixed charge, and the layer was put at the interface by hand. The potentials have no explicit long-range electrostatics. PET-MAD's energies favour large dipoles more than r²SCAN's do, so it probably exaggerates differences between layers. The slab's free faces can set its gap. The melt's height is fixed by an assumed volume for each oxide, which the added thickness mostly repeats.", "note": "This is one small glass. Its step scatters from glass to glass by 0.6 to 1.2 V, depending on the layer, so only the mean of many is a prediction. A state's shares are as the DFT code divides it among the atoms, and another division would give other shares.", "zero_of_the_shifts": "The blank only adds HfO₂ to HfO₂, which should shift nothing, yet its vacuum step lies 0.26 ± 0.05 V from that of the stack with no layer, for an unknown cause. So the zero of these shifts is unsure by about that much, and those from the blank were mostly more negative than the measured ones.", "threshold_shift_of_all_cells_V": {"mean": -0.831, "standard_error": 0.078, "cells": 123, "mean_from_the_stack_with_no_layer": -0.569}, "r2SCAN": {"vacuum_step_hafnia_less_silica_eV": -0.288, "slab_gap_eV": 2.555, "highest_filled_state_shares": {"Si": 0.02, "O": 0.37, "Hf": 0.01, "Ag": 0.61, "Mg": 0.0}, "lowest_empty_state_shares": {"Si": 0.05, "O": 0.43, "Hf": 0.03, "Ag": 0.49, "Mg": 0.01}, "threshold_shift_V": -1.116, "largest_force_left_eV_per_angstrom": 0.109, "dopants": {"Ag": {"effective_coordination_number": 2.89, "oxygen_bond_angstrom": 2.247, "share_of_its_oxygens_on_Si": 0.77, "share_of_its_oxygens_on_Hf": 0.23}, "Mg": {"effective_coordination_number": 3.79, "oxygen_bond_angstrom": 2.061, "share_of_its_oxygens_on_Si": 0.5, "share_of_its_oxygens_on_Hf": 0.62}}, "Si_O_Si_bridges": 39, "oxygens_on_one_Si": 17, "O_O_bonds": 0}, "structure_from_the_learned_potentials": {"cell_angstrom": [10.5, 10.5, 28.0], "elements": "Si O Si O O Si Si O Si O O O O Si O Si O O O O Si O Si O O Si Si Si O O O O Si O O Si O O O Si O O O Si O Si O O O O O O O Si Si O O O O O O O Si Si Si O Si O O Si O O O Hf O O O Hf Hf O Hf O O O O O O O O O O Hf O O O Hf O O O Hf O O O O O Hf O O O Hf O Hf O Hf Hf O Hf O O O O O Hf Hf O Hf Hf O O O Hf O Hf Hf O O Hf O O O Hf O Hf Hf Ag Mg O Ag Ag O O Ag Mg Ag O O Ag", "tags": "0000110001101111111110100001111010101101010011010100110011100000000011001221112122121221222111111121221122212212212212111222111122122112212221111111111111111", "positions_angstrom": [[4.75, 7.036, 8.433], [2.42, 5.132, 5.687], [0.911, 1.338, 5.952], [9.968, 1.146, 5.183], [8.425, 0.49, 11.78], [7.658, 5.99, 8.972], [4.015, 5.354, 6.065], [6.361, 6.863, 8.643], [9.177, 10.267, 5.616], [10.46, 8.718, 9.563], [6.169, 8.03, 12.479], [8.077, 5.046, 7.786], [5.792, 0.008, 11.489], [5.079, 9.158, 12.55], [7.674, 5.121, 10.352], [9.039, 8.224, 10.143], [0.433, 1.676, 12.035], [7.723, 9.164, 10.005], [1.805, 7.078, 11.444], [2.348, 8.475, 9.257], [1.253, 4.64, 9.18], [4.184, 5.686, 7.674], [2.96, 7.844, 10.645], [8.884, 2.545, 7.898], [4.571, 6.675, 5.277], [6.017, 2.934, 6.04], [1.333, 4.062, 6.281], [7.309, 0.024, 10.726], [3.39, 1.299, 11.773], [9.135, 7.39, 14.211], [7.089, 1.068, 9.496], [9.097, 10.41, 7.256], [9.127, 4.452, 10.83], [2.568, 8.235, 5.296], [4.739, 9.82, 13.942], [8.727, 3.839, 6.924], [1.115, 8.631, 13.61], [4.574, 1.03, 9.381], [7.56, 3.459, 5.835], [9.72, 10.409, 17.332], [10.188, 4.301, 6.287], [5.627, 5.339, 16.694], [1.618, 2.688, 5.446], [0.97, 7.788, 8.649], [1.152, 6.208, 8.777], [9.565, 1.555, 11.255], [4.386, 8.223, 7.373], [8.735, 2.944, 11.252], [6.209, 0.022, 7.292], [9.884, 0.981, 9.725], [0.701, 8.116, 7.114], [10.209, 9.089, 5.095], [10.202, 4.289, 9.597], [4.777, 1.366, 11.002], [6.171, 10.5, 5.662], [0.667, 1.459, 7.552], [8.856, 7.027, 9.086], [6.905, 5.442, 14.244], [4.167, 6.934, 9.948], [5.818, 1.536, 5.2], [7.659, 10.104, 5.086], [1.819, 3.884, 7.802], [4.148, 8.184, 5.75], [5.887, 1.155, 8.401], [1.2, 8.951, 5.81], [4.926, 4.071, 5.647], [9.696, 1.158, 8.142], [5.078, 9.391, 5.16], [9.708, 5.289, 12.05], [7.029, 5.086, 15.82], [1.77, 10.483, 5.822], [5.759, 2.565, 7.61], [3.342, 7.59, 15.09], [4.414, 2.447, 22.49], [0.414, 9.451, 20.902], [8.065, 6.07, 16.63], [5.065, 10.045, 18.204], [7.058, 9.449, 18.206], [7.08, 7.697, 21.387], [1.863, 7.778, 19.24], [4.416, 5.946, 22.489], [3.271, 0.698, 22.912], [10.314, 9.903, 15.902], [5.713, 7.696, 22.859], [9.09, 8.975, 17.895], [0.416, 5.949, 20.901], [5.664, 9.45, 20.903], [7.442, 3.551, 16.147], [0.461, 4.197, 22.856], [8.19, 2.447, 21.098], [8.192, 5.947, 21.096], [0.224, 7.019, 12.777], [4.262, 7.295, 18.547], [6.925, 7.678, 19.188], [3.848, 4.095, 14.934], [5.904, 5.944, 18.7], [5.372, 2.384, 17.567], [1.185, 5.579, 13.858], [8.52, 4.197, 22.909], [2.62, 5.961, 18.792], [5.661, 2.448, 20.903], [3.272, 7.698, 22.911], [2.411, 2.624, 17.319], [2.524, 5.364, 16.893], [0.411, 2.446, 20.899], [9.665, 2.446, 22.486], [3.269, 4.198, 22.914], [2.911, 9.492, 16.785], [5.711, 4.196, 22.859], [9.668, 9.446, 22.49], [7.023, 4.227, 19.145], [9.665, 5.946, 22.486], [0.464, 0.698, 22.858], [7.757, 2.694, 17.892], [1.829, 4.197, 21.386], [2.942, 9.448, 21.099], [0.884, 2.5, 18.617], [5.664, 5.947, 20.902], [0.498, 7.31, 16.265], [9.652, 3.134, 18.056], [4.242, 4.671, 18.796], [8.522, 0.699, 22.914], [4.416, 9.448, 22.488], [7.079, 0.697, 21.388], [6.81, 8.702, 16.398], [3.242, 9.199, 18.683], [1.506, 8.786, 15.527], [6.899, 0.896, 19.272], [2.939, 2.448, 21.101], [2.943, 5.946, 21.099], [4.874, 1.381, 19.142], [5.712, 0.699, 22.861], [1.828, 0.697, 21.384], [2.726, 5.77, 14.99], [5.612, 2.7, 11.253], [8.191, 9.448, 21.105], [1.83, 7.697, 21.385], [2.958, 0.663, 19.326], [8.522, 7.694, 22.913], [0.463, 7.699, 22.857], [7.078, 4.197, 21.385], [1.644, 4.272, 19.337], [9.001, 7.714, 16.131], [3.976, 3.725, 16.954], [4.438, 4.412, 10.349], [4.83, 8.9, 15.652], [0.333, 0.587, 18.253], [1.222, 3.752, 12.499], [6.247, 3.941, 12.861], [3.749, 8.893, 11.602], [8.325, 0.762, 17.226], [1.948, 1.753, 9.858], [7.627, 6.953, 13.039], [1.706, 10.418, 12.591], [2.218, 4.147, 10.345], [9.127, 7.796, 11.673], [3.615, 2.615, 13.455]]}, "structure_after_r2SCAN": {"cell_angstrom": [10.5, 10.5, 28.0], "elements": "Si O Si O O Si Si O Si O O O O Si O Si O O O O Si O Si O O Si Si Si O O O O Si O O Si O O O Si O O O Si O Si O O O O O O O Si Si O O O O O O O Si Si Si O Si O O Si O O O Hf O O O Hf Hf O Hf O O O O O O O O O O Hf O O O Hf O O O Hf O O O O O Hf O O O Hf O Hf O Hf Hf O Hf O O O O O Hf Hf O Hf Hf O O O Hf O Hf Hf O O Hf O O O Hf O Hf Hf Ag Mg O Ag Ag O O Ag Mg Ag O O Ag", "tags": "0000110001101111111110100001111010101101010011010100110011100000000011001221112122121221222111111121221122212212212212111222111122122112212221111111111111111", "positions_angstrom": [[4.75, 7.036, 8.433], [2.42, 5.132, 5.687], [0.911, 1.338, 5.952], [9.968, 1.146, 5.183], [8.405, 0.492, 11.787], [7.656, 5.99, 8.973], [4.015, 5.354, 6.065], [6.361, 6.863, 8.643], [9.177, 10.267, 5.616], [10.468, 8.736, 9.539], [6.282, 7.939, 12.512], [8.077, 5.046, 7.786], [5.802, -0.076, 11.495], [5.152, 9.038, 12.562], [7.688, 5.11, 10.345], [9.078, 8.21, 10.157], [0.412, 1.617, 12.032], [7.748, 9.13, 10.042], [1.826, 7.026, 11.323], [2.365, 8.484, 9.24], [1.27, 4.65, 9.18], [4.184, 5.686, 7.674], [2.995, 7.833, 10.609], [8.884, 2.545, 7.898], [4.571, 6.675, 5.277], [6.017, 2.934, 6.04], [1.333, 4.062, 6.281], [7.306, -0.005, 10.727], [3.402, 1.223, 11.791], [9.373, 7.368, 14.181], [7.092, 1.034, 9.495], [9.097, 10.41, 7.256], [9.146, 4.456, 10.817], [2.568, 8.235, 5.296], [4.824, 9.652, 13.984], [8.727, 3.839, 6.924], [1.439, 8.502, 13.517], [4.584, 0.993, 9.389], [7.56, 3.459, 5.835], [10.255, 10.195, 17.316], [10.188, 4.301, 6.287], [6.166, 5.11, 16.667], [1.618, 2.688, 5.446], [0.97, 7.788, 8.649], [1.158, 6.209, 8.742], [9.54, 1.537, 11.241], [4.386, 8.223, 7.373], [8.76, 2.946, 11.245], [6.209, 0.022, 7.292], [9.87, 0.969, 9.724], [0.701, 8.116, 7.114], [10.209, 9.089, 5.095], [10.212, 4.3, 9.583], [4.786, 1.291, 11.018], [6.171, 10.5, 5.662], [0.667, 1.459, 7.552], [8.866, 7.014, 9.105], [7.307, 5.262, 14.2], [4.186, 6.912, 9.942], [5.818, 1.536, 5.2], [7.659, 10.104, 5.086], [1.819, 3.884, 7.802], [4.148, 8.184, 5.75], [5.887, 1.155, 8.401], [1.2, 8.951, 5.81], [4.926, 4.071, 5.647], [9.696, 1.158, 8.142], [5.078, 9.391, 5.16], [9.706, 5.289, 12.049], [7.534, 4.866, 15.759], [1.77, 10.483, 5.822], [5.759, 2.565, 7.61], [3.7, 7.295, 14.961], [5.013, 2.215, 22.462], [1.013, 9.218, 20.874], [8.625, 5.84, 16.515], [5.602, 9.84, 18.21], [7.573, 9.226, 18.197], [7.679, 7.465, 21.359], [2.417, 7.573, 19.218], [5.016, 5.713, 22.461], [3.87, 0.465, 22.884], [10.868, 9.692, 15.888], [6.312, 7.463, 22.832], [9.626, 8.748, 17.849], [1.015, 5.717, 20.874], [6.264, 9.217, 20.875], [7.986, 3.336, 16.068], [1.06, 3.964, 22.828], [8.789, 2.215, 21.07], [8.792, 5.715, 21.068], [0.381, 6.943, 12.743], [4.818, 7.083, 18.541], [7.499, 7.44, 19.149], [4.037, 4.056, 14.906], [6.449, 5.713, 18.682], [5.836, 2.205, 17.516], [1.359, 5.441, 13.705], [9.12, 3.965, 22.882], [3.175, 5.744, 18.837], [6.261, 2.216, 20.875], [3.872, 7.466, 22.883], [2.913, 2.415, 17.242], [2.948, 5.174, 16.976], [1.01, 2.214, 20.871], [10.265, 2.214, 22.458], [3.869, 3.966, 22.886], [3.468, 9.197, 16.735], [6.311, 3.964, 22.831], [10.268, 9.214, 22.462], [7.588, 3.998, 19.095], [10.264, 5.714, 22.459], [1.063, 0.466, 22.831], [8.29, 2.481, 17.829], [2.428, 3.965, 21.358], [3.542, 9.216, 21.072], [1.434, 2.281, 18.584], [6.264, 5.714, 20.874], [1.074, 7.058, 15.981], [10.186, 2.891, 18.025], [4.786, 4.456, 18.751], [9.122, 0.467, 22.886], [5.015, 9.215, 22.46], [7.678, 0.465, 21.36], [7.302, 8.465, 16.387], [3.78, 8.986, 18.654], [2.054, 8.665, 15.377], [7.448, 0.698, 19.221], [3.539, 2.216, 21.073], [3.542, 5.714, 21.072], [5.421, 1.2, 19.104], [6.312, 0.467, 22.833], [2.428, 0.464, 21.356], [2.756, 5.635, 15.071], [5.645, 2.606, 11.294], [8.79, 9.215, 21.078], [2.43, 7.465, 21.357], [3.491, 0.46, 19.272], [9.121, 7.462, 22.885], [1.062, 7.466, 22.83], [7.678, 3.965, 21.357], [2.233, 4.007, 19.323], [9.486, 7.523, 16.1], [4.433, 3.585, 16.88], [4.324, 4.392, 10.815], [5.244, 8.636, 15.622], [0.864, 0.353, 18.249], [1.048, 3.538, 12.772], [6.424, 3.822, 12.877], [3.816, 8.807, 11.619], [8.861, 0.533, 17.178], [1.969, 1.821, 9.927], [7.823, 6.884, 13.028], [1.584, 10.348, 12.52], [2.205, 4.164, 10.364], [9.251, 7.793, 11.68], [3.668, 2.637, 13.401]]}, "run_times": ["melt and quench of 2 cells with the learned potential PET-MAD, 64 runs (157 atoms): 2,581 to 6,597 s each on 4 vCPUs (AMD EPYC, Intel Xeon).", "r²SCAN relaxation, 125 runs (157 atoms): 120 to 1,118 s each on 16 vCPUs (AMD EPYC, Intel Xeon).", "HSE06 single point, 4 runs (157 atoms): 373 to 488 s each on 16 vCPUs (AMD EPYC)."]}